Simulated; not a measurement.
{"formula": "SrPtAl3", "space_group": "Pnma", "property": "orbital make-up of the electronic states", "method": {"name": "r²SCAN, with Löwdin's projections of the states", "program": "our DFT code", "known_error": "In our tests on 61 crystals, our DFT code and VASP agreed within 0.05 eV on a centre and 1 point on a share nine times in ten, but another choice of orbitals often changes a share by 10 to 60% of itself, and typically moves a centre by 0.1 eV, or by 0.3 for an early metal's d and 0.7 for a metal's p."}, "notes": ["Our DFT code projects the states on free atoms' orbitals, made orthogonal by Löwdin's method, and our own script averages over energy, so counts and shares are approximate.", "A shell's centre is the mean energy of the middle 80% of its filled states, over all its element's atoms, and its marks are the means around their 10% and 90% points. Its count includes its share of the bonds, so a formally empty shell has one too.", "Energies are from the Fermi level, and states are counted down to −12 eV, or −17 for Al 3p. A shell may have gaps between its marks, so its centre is a mean and needn't be a level. Weight in a distant band can pull a mark far out, and the centre too.", "Densities of states are of both spins, and are converged to about 5%, except beside narrow peaks and in dips. Those at the Fermi level are averaged over about 0.1 eV, so beside a steep edge they take in its tail.", "The rest of the states lies in shells that aren't named, such as most elements' outer s, or in no orbital, as between the atoms. Most metals' empty p shells aren't projected on, so their neighbours' counts and shares take in part of that weight.", "The empty d shell of Sr is projected on for the shares, and not for the counts.", "The d shell of Sr is wide enough to take in part of the neighbours' states, so its weight at the Fermi level can be too high.", "These states are calculated without spin–orbit coupling, which would split Pt 5d."], "caution": "The crystal's structure or ground state is in some doubt; see the notes after the results.", "values": {"filled_shells": {"Pt 5d": {"electrons_per_atom": 9.1, "centre_eV": -4.41, "lower_mark_eV": -5.8, "upper_mark_eV": -2.5}, "Al 3p": {"electrons_per_atom": 2.3, "centre_eV": -3.06, "lower_mark_eV": -7.1, "upper_mark_eV": -0.5}}, "states_at_the_fermi_level_per_eV_per_atom": 0.33, "mean_states_per_eV_per_atom_in_ranges_from_the_fermi_level": {"−1.5 to 0 eV": 0.47, "−0.3 to 0 eV": 0.43, "0 to 0.3 eV": 0.25, "0 to 1.5 eV": 0.3}, "shares_at_the_fermi_level_percent": {"Al 3p": 54, "Sr 4d": 23, "Pt 5d": 9, "the rest": 13}, "states_at_the_fermi_level_per_eV_per_atom_of_its_element": {"Sr 4d": 0.37, "Pt 5d": 0.15, "Al 3p": 0.29}}, "structure": {"cell": {"a": 8.434, "b": 4.283, "c": 11.324}, "sites": [["Sr", "4c", 0.181, 0.25, 0.0097], ["Pt", "4c", 0.1082, 0.25, 0.3583], ["Al", "4c", 0.0544, 0.25, 0.5844], ["Al", "4c", 0.3529, 0.25, 0.7261], ["Al", "4c", 0.3812, 0.25, 0.275]], "relaxed_in": "r²SCAN", "starting_structure": "a calculated one from the Alexandria database"}, "ground_state": {"method": "r²SCAN", "program": "our DFT code", "energy_above_hull_meV_per_atom": 76, "magnetic_order": "none"}, "notes_on_the_results": {"notes": ["Within 1.5 eV of the Fermi level the density of states, per eV and atom and averaged over about 0.1 eV, is highest (0.53) at −0.85 eV. It stays above half of that from −2.53 to +0.13 eV, which reaches beyond those 1.5 eV. Within 1.5 eV of the Fermi level it is lowest (0.21) at +0.25 eV.", "The remaining notes are on the crystal's structure and ground state.", "Another structure of this formula, one from OQMD in space group I4mm, lies 10 meV per atom below the crystal."]}, "run_times": {"this_property": ["Our DFT code, r²SCAN single point with density of states, 2 runs (20 atoms, 160 k-points, 720-point k-mesh for the density of states): 61 to 74 s each on 16 vCPUs (Intel Xeon).", "Of these, the runs added for the analysis of the shells (methods run: r²SCAN) used 16 vCPU-minutes.", "Of these, the runs added for the analysis of the Fermi level (methods run: r²SCAN) used 20 vCPU-minutes.", "A calculation may also rest on runs that weren't added for it."]}}